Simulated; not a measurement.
{"formula": "Rb4AuHCl2", "space_group": "P2/m", "property": "band gap", "method": {"name": "HSE06, without phonons or spin–orbit coupling, but for the values that name the coupling", "program": "dft", "known_error": "In our tests on 150 semiconductors to which it gave 1 to 4 eV, HSE06 missed the measured gap by 0.3 eV on average, and was up to about 1 eV too narrow in ionic ones."}, "notes": ["The change that spin–orbit coupling makes to the gap is from HSE06 made self-consistent with it.", "In our tests on 16 gaps under 4 eV, HSE06 with the coupling was 0.2 eV narrower than measured on average, and it can be 1 eV narrower in an ionic crystal.", "Coordinates of k are in the reciprocal axes of the conventional cell."], "values": {"band_gap_eV": 3.49, "gap_type": "indirect, but nearly direct", "valence_top_at": "zone-boundary point k = (0, 0.5, 0.5)", "conduction_bottom_at": "zone-boundary point k = (0.5, 0, 0)", "least_direct_gap_eV": 3.51, "least_direct_gap_at": "zone-boundary point k = (0, 0.5, 0.5)", "band_gap_with_spin_orbit_eV": 3.41, "gap_type_with_spin_orbit": "direct, or nearly so", "least_direct_gap_with_spin_orbit_eV": 3.41}, "structure": {"cell": {"a": 8.026, "b": 4.597, "c": 8.03, "beta": 109.19}, "sites": [["Rb", "2m", 0.2437, 0, 0.7354], ["Rb", "2n", 0.2534, 0.5, 0.265], ["Au", "1a", 0, 0, 0], ["H", "1f", 0, 0.5, 0.5], ["Cl", "1e", 0.5, 0.5, 0], ["Cl", "1g", 0.5, 0, 0.5]], "relaxed_in": "r²SCAN+rVV10", "starting_structure": "a calculated one from the Alexandria database"}, "ground_state": {"method": "r²SCAN+rVV10", "program": "dft", "energy_above_hull_meV_per_atom": 57, "band_gap_eV": 2.85, "band_gap_with_spin_orbit_eV": 2.76, "magnetic_order": "none"}, "run_times": {"this_property": ["HSE06 single point with band energies, 2 runs (8 atoms): 15 s (18 k-points, bands at 1 k-point) and 17 s (45 k-points, bands at 7 k-points) on 16 vCPUs (Intel Xeon).", "HSE06+SOC single point with band energies (8 atoms, 18 k-points, bands at 1 k-point): 23 s on 16 vCPUs (AMD EPYC).", "Together these used 15 vCPU-minutes."]}}